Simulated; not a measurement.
{"formula": "Ba2OBr2", "space_group": "Ibam", "property": "infrared spectrum", "method": {"name": "r²SCAN+rVV10, from the harmonic vibrations at Γ and the Born charges, with the response to a field in r²SCAN", "program": "dft", "known_error": "In our tests of r²SCAN on 200 measured infrared and Raman lines of 41 crystals, half of the frequencies were within 1.6% and nine in ten within 7%, soft ones worst, but no intensity was compared with a measurement."}, "notes": ["By symmetry, the optical modes are 4Ag + 5B1g + 3B2g + 3B3g, seen in Raman spectra alone; 2B1u + 4B2u + 4B3u, seen in infrared spectra alone; and 2Au, seen in neither.", "Only a few kinds of bond are examined in naming a mode's motion, so it may also stretch others.", "The lines are at their harmonic, transverse frequencies. Stability away from Γ wasn't calculated. Intensities are areas, averaged over directions and for a mole of the formula as it's written. A relative one has the largest as 100, and is null where symmetry forbids the line. Brackets give the direction of the field that is absorbed. Only the main shares of the kinetic energy are given.", "The remaining notes are on the crystal's structure and ground state.", "The gap in r²SCAN+rVV10 is typically 20 to 30% too narrow, by our tests."], "structure": {"cell": {"a": 7.181, "b": 13.111, "c": 6.575}, "sites": [["Ba", "8j", 0.187, 0.099, 0], ["O", "4a", 0, 0, 0.25], ["Br", "8j", 0.1551, 0.3527, 0]], "relaxed_in": "r²SCAN+rVV10", "starting_structure": "a calculated one from the Materials Project"}, "values": {"infrared_active_lines": 10, "strongest_line_cm-1": 297, "its_intensity_km_per_mol": 675, "total_intensity_km_per_mol": 1705, "highest_polar_longitudinal_frequency_cm-1": 410, "lines": [{"frequency_cm-1": 58, "symmetry": "B1g", "relative_intensity": null, "raman_active": true, "kinetic_energy": "Ba 94%"}, {"frequency_cm-1": 63, "symmetry": "B3g", "relative_intensity": null, "raman_active": true, "kinetic_energy": "Br 91%"}, {"frequency_cm-1": 67, "symmetry": "Ag", "relative_intensity": null, "raman_active": true, "kinetic_energy": "Ba 66%, Br 34%"}, {"frequency_cm-1": 73, "symmetry": "B3u (∥ a)", "relative_intensity": 1, "raman_active": false, "kinetic_energy": "Br 75%, Ba 24%"}, {"frequency_cm-1": 75, "symmetry": "B1u (∥ c)", "relative_intensity": 11, "raman_active": false, "kinetic_energy": "Br 64%, Ba 35%"}, {"frequency_cm-1": 77, "symmetry": "B2u (∥ b)", "relative_intensity": 0, "raman_active": false, "kinetic_energy": "Ba 94%"}, {"frequency_cm-1": 78, "symmetry": "B1g", "relative_intensity": null, "raman_active": true, "kinetic_energy": "Br 99%"}, {"frequency_cm-1": 82, "symmetry": "B2g", "relative_intensity": null, "raman_active": true, "kinetic_energy": "Ba 71%, Br 28%"}, {"frequency_cm-1": 83, "symmetry": "B2u (∥ b)", "relative_intensity": 2, "raman_active": false, "kinetic_energy": "Br 89%"}, {"frequency_cm-1": 86, "symmetry": "Ag", "relative_intensity": null, "raman_active": true, "kinetic_energy": "Br 91%"}, {"frequency_cm-1": 86, "symmetry": "B3u (∥ a)", "relative_intensity": 11, "raman_active": false, "kinetic_energy": "Br 51%, Ba 49%"}, {"frequency_cm-1": 86, "symmetry": "Au", "relative_intensity": null, "raman_active": false, "kinetic_energy": "Br 99%"}, {"frequency_cm-1": 89, "symmetry": "B3g", "relative_intensity": null, "raman_active": true, "kinetic_energy": "Ba 90%"}, {"frequency_cm-1": 93, "symmetry": "B2g", "relative_intensity": null, "raman_active": true, "kinetic_energy": "Br 72%, Ba 27%"}, {"frequency_cm-1": 96, "symmetry": "B1g", "relative_intensity": null, "raman_active": true, "kinetic_energy": "Br 90%"}, {"frequency_cm-1": 107, "symmetry": "B3u (∥ a)", "relative_intensity": 2, "raman_active": false, "kinetic_energy": "Ba 63%, Br 37%"}, {"frequency_cm-1": 108, "symmetry": "Ag", "relative_intensity": null, "raman_active": true, "kinetic_energy": "Br 75%, Ba 25%"}, {"frequency_cm-1": 109, "symmetry": "B2u (∥ b)", "relative_intensity": 13, "raman_active": false, "kinetic_energy": "Br 70%, Ba 30%"}, {"frequency_cm-1": 128, "symmetry": "B1g", "relative_intensity": null, "raman_active": true, "kinetic_energy": "Ba 94%"}, {"frequency_cm-1": 134, "symmetry": "Au", "relative_intensity": null, "raman_active": false, "kinetic_energy": "Ba 99%"}, {"frequency_cm-1": 162, "symmetry": "Ag", "relative_intensity": null, "raman_active": true, "kinetic_energy": "Ba 100%"}, {"frequency_cm-1": 251, "symmetry": "B2g", "relative_intensity": null, "raman_active": true, "kinetic_energy": "O 98%", "motion": "stretches Ba–O"}, {"frequency_cm-1": 270, "symmetry": "B3g", "relative_intensity": null, "raman_active": true, "kinetic_energy": "O 98%", "motion": "stretches Ba–O"}, {"frequency_cm-1": 297, "symmetry": "B1u (∥ c)", "relative_intensity": 100, "raman_active": false, "kinetic_energy": "O 95%", "motion": "stretches Ba–O"}, {"frequency_cm-1": 349, "symmetry": "B2u (∥ b)", "relative_intensity": 50, "raman_active": false, "kinetic_energy": "O 94%", "motion": "stretches Ba–O"}, {"frequency_cm-1": 352, "symmetry": "B3u (∥ a)", "relative_intensity": 62, "raman_active": false, "kinetic_energy": "O 94%", "motion": "stretches Ba–O"}, {"frequency_cm-1": 413, "symmetry": "B1g", "relative_intensity": null, "raman_active": true, "kinetic_energy": "O 98%", "motion": "stretches Ba–O"}]}, "ground_state": {"method": "r²SCAN+rVV10", "program": "dft", "energy_above_hull_meV_per_atom": 0, "magnetic_order": "none"}, "notes_on_the_results": {"notes": ["The Born charges, as means over directions and each element's atoms, are 2.60 for Ba, −2.62 for O and −1.29 for Br. A line's dipole needn't follow from the mean Born charges, since their principal values run from 1.97 to 3.08 for Ba and from −3.14 to −2.20 for O."]}, "run_times": {"this_property": ["r²SCAN+rVV10 finite-difference Γ-point phonons with their ground state (10 atoms, 32 k-points): 18 s on 16 vCPUs (AMD EPYC).", "r²SCAN DFPT permittivity and Born charges with their ground state (10 atoms, 32 k-points, further k-points of its own for the field's response): 11 s on 16 vCPUs (AMD EPYC).", "Together these used 7.7 vCPU-minutes."]}}